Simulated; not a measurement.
{"formula": "HfTiAu6", "space_group": "Pmm2", "property": "plasma frequency and Fermi velocity", "method": {"name": "r²SCAN", "program": "The DFT code and BoltzTraP2 26.3.1", "known_error": "In our tests on 28 metals, its plasma frequencies missed the measured ones by 13% in the median and were mostly too high, most of all in the magnets Fe and FeSn, at 1.7 and 2.6 times the measured."}, "notes": ["BoltzTraP2 interpolated the bands from 1680 irreducible k-points. The sums over the Fermi surface are at 300 K, without spin–orbit coupling. The plasma frequency is Drude's, unscreened. All electrons are taken to have one mean free path λ, which isn't calculated. Correlations that make electrons heavier are left out.", "These are the figures of the magnetic order that is given, and can change much with that order."], "caution": "The crystal's structure or ground state is in some doubt; see the notes after the results.", "values": {"plasma_frequency_eV": 3.87, "rms_fermi_velocity_1e5_m_per_s": 5.01, "resistivity_times_mean_free_path_1e-16_ohm_m2": 17.3, "lowest_plasma_frequency_eV": 3.21, "highest_plasma_frequency_eV": 4.58, "resistivity_times_mean_free_path_along_best_axis_1e-16_ohm_m2": 12.2, "resistivity_times_mean_free_path_along_worst_axis_1e-16_ohm_m2": 25.0, "spin_polarisation_of_current_percent": -20}, "structure": {"cell": {"a": 4.773, "b": 5.991, "c": 4.884}, "sites": [["Hf", "1a", 0, 0, 0], ["Ti", "1d", 0.5, 0.5, 0.3224], ["Au", "1b", 0, 0.5, 0.0117], ["Au", "1c", 0.5, 0, 0.3212], ["Au", "2g", 0, 0.2553, 0.4982], ["Au", "2h", 0.5, 0.2549, 0.828]], "relaxed_in": "r²SCAN", "starting_structure": "a calculated one from the Open Quantum Materials Database"}, "ground_state": {"method": "r²SCAN", "program": "dft", "energy_above_hull_meV_per_atom": 26, "magnetic_order": "ferromagnetic", "kind_of_order_is_decided_in_this_method": false}, "notes_on_the_results": {"notes": ["The plasma frequency is 4.58 eV along b, 3.69 along a and 3.21 along c, with a root mean square of 3.87.", "The resistivity times λ is 12.2 × 10⁻¹⁶ Ω m² along b, 19.5 along a and 25.0 along c, with a harmonic mean of 17.3.", "The mean plasma frequency is 2.44 eV for the majority spin and 3.00 eV for the minority spin, which add in squares. In these sums the two spins have 0.17 and 0.22 states per eV and atom, with root-mean-square velocities of 4.80 and 5.17 × 10⁵ m/s. With one relaxation time, the current's spin polarisation is 20%, in favour of the minority spin.", "The remaining notes are on the crystal's structure and ground state.", "The magnetic order is undecided, since the lowest states are too close to rank with confidence. DFT often gives a metal weak moments that the real one lacks, so this one's may not be real."]}, "run_times": {"this_property": ["r²SCAN single point with band energies, 9 runs (8 atoms, 640 k-points, spin-polarised): from 29 s (bands at 107 k-points) to 70 s (bands at 560 k-points) on 16 vCPUs (AMD EPYC), summing to 7.4 min.", "BoltzTraP2, band interpolation and Boltzmann transport, 4 runs (8 atoms, 12 bands): from 8 s (250 irreducible k-points) to 21 s (1,680 irreducible k-points) on 4 vCPUs (AMD EPYC), summing to 51 s.", "Together these used 2.0 vCPU-hours."]}}